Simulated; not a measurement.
{"formula": "BaIrO3", "space_group": "P6_3/mmc", "property": "Bader charges", "method": {"name": "r²SCAN, with Bader's analysis of the density", "program": "our DFT code", "known_error": "In our tests on over 100 crystals, our DFT code's and VASP's mean charges of an element differed by 0.01 e in the median, and by about 0.3 e at most, in perchlorates, where our DFT code's match a calculation with all the electrons."}, "notes": ["A Bader charge is not an oxidation state: in a salt it's usually smaller, and in an alloy it also counts how the atoms share the space.", "Our own script averages the atoms' charges, and gives any maximum of the density on a bond between two like atoms of a non-metal or metalloid to those atoms.", "Electrons between the atoms, as in an electride, count as an atom's unless the density has a maximum there.", "The values leave out spin–orbit coupling."], "caution": "The crystal's structure or ground state is in some doubt; see the notes after the results.", "values": {"mean_charges_e": {"Ba": 1.65, "Ir": 1.56, "O": -1.07}, "mean_basin_volumes_Å3": {"Ba": 23.3, "Ir": 11.8, "O": 12.7}}, "structure": {"cell": {"a": 5.766, "c": 5.075}, "sites": [["Ba", "2c", "1/3", "2/3", 0.25], ["Ir", "2a", 0, 0, 0], ["O", "6h", 0.8419, 0.6838, 0.25]], "relaxed_in": "r²SCAN", "starting_structure": "a calculated one from the Open Quantum Materials Database"}, "ground_state": {"method": "r²SCAN", "program": "our DFT code", "energy_above_hull_meV_per_atom": 11, "magnetic_order": "none"}, "notes_on_the_results": {"notes": ["The remaining notes are on the crystal's structure and ground state.", "The crystal lies 11 meV per atom above another structure of this formula, one from our own calculations in space group Pnma."]}, "run_times": {"this_property": ["Our DFT code, r²SCAN single point with Bader charges (10 atoms, 810 k-points): 20 s on 4 vCPUs (AMD EPYC)."]}}